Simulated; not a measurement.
{"formula": "Al2AsP", "space_group": "P-4m2", "property": "point defect", "of": {"defect": "interstitial P"}, "method": {"name": "r²SCAN supercell at one k-point, searched from several starting structures in PBEsol, corrected for its size, and set against HSE06's band edges", "program": "VASP 6.6.1, with our DFT code for the band edges and the permittivity, and pydefect 0.10.1 for the correction"}, "notes": ["Charges from +3 to −3 were calculated, in a supercell of 48 atoms whose images lie 10.4 Å apart. There, at one mean-value k-point, away from Γ, VASP relaxed 51 defect structures with PBEsol, and then, with r²SCAN, the best at each charge that the defect held. A relaxation stops, often at its first step in the second functional, once it is predicted to gain under 4 meV more in the first or 8 meV in the second, and that gain is counted. One that runs out of steps may have up to 50 meV left. The size correction (after Kumagai and Oba) uses a static permittivity of 9.8 to 9.9 by axis.", "The remaining notes are on the crystal's structure and ground state.", "The gap in r²SCAN is typically 20 to 30% too narrow, by our tests."], "caution": "Some of these results are doubtful; see the notes after them.", "structure": {"cell": {"a": 3.943, "c": 5.578}, "sites": [["Al", "2g", 0, 0.5, 0.2581], ["As", "1a", 0, 0, 0], ["P", "1c", 0.5, 0.5, 0.5]], "relaxed_in": "r²SCAN", "starting_structure": "a calculated one, made by putting other elements into a structure from the Materials Project or the Crystallography Open Database and relaxing it with the learned potential PET-OMat"}, "values": {"host_band_gap_eV": 1.92, "stable_charges": [3, 1, 0, -1], "further_charges_may_be_stable": true, "transition_levels": [{"charges": "+3/+1", "above_valence_band_eV": 0.17, "below_conduction_band_eV": 1.75}, {"charges": "+1/0", "above_valence_band_eV": 0.97, "below_conduction_band_eV": 0.95}, {"charges": "0/-1", "above_valence_band_eV": 1.19, "below_conduction_band_eV": 0.73}], "formation_energy_with_fermi_level_at_valence_band_top_eV": {"+3": 2.11, "+2": 2.36, "+1": 2.45, "0": 3.43, "-1": 4.61}, "formation_energy_with_fermi_level_in_mid_gap_eV": 3.41, "growth_for_these_energies": {"favours_the_defect": "most", "chemical_potentials_from_elements_at_0_K_eV": {"P": -0.24}, "in_equilibrium_with": ["the phases into which the crystal would decompose, in its place", "elemental As", "solid AlAs from the Materials Project", "solid AlP from the Materials Project"]}, "opposite_growth": {"chemical_potentials_from_elements_at_0_K_eV": {"P": -1.49}, "in_equilibrium_with": ["the phases into which the crystal would decompose, in its place", "elemental Al", "solid AlP from the Materials Project"], "adds_to_formation_energy_eV": 1.25}, "unpaired_electrons": {"+3": 0, "+1": 0, "0": 1, "-1": 0}, "capture_of_a_carrier": {"charge_before": 0, "captures": "hole", "zero_phonon_line_eV": 0.97, "relaxation_energy_eV": 0.8, "mean_phonon_energy_meV": 16, "huang_rhys_factor": 49.9, "classical_barrier_to_nonradiative_capture_eV": 0.01, "emission_peak_if_radiative_eV": null, "emission_width_at_300_K_eV": null}}, "ground_state": {"method": "r²SCAN", "program": "our DFT code", "energy_above_hull_meV_per_atom": 7, "magnetic_order": "none"}, "notes_on_the_results": {"notes": ["Aligned by the mean electrostatic potential, HSE06's valence-band top lies 0.28 eV below r²SCAN's, and its conduction-band bottom 0.05 eV above r²SCAN's, whose gap is 1.59 eV with the supercell's settings. Unless it is said below, a deep level stays put while those edges move, so its depth changes by that edge's shift.", "The level (+3/+1) takes more than one electron at once, but there the charge +2 lies 0.08 eV higher, so near that a negative U isn't shown.", "At a charge of −1, it has 1 P at 2.18 Å and 3 Al at 2.25 to 2.47 Å, and one P atom has moved 1.1 Å away from it. At a charge of 0, with one unpaired electron and 68% of the atoms' spin on two P, it has 1 P at 2.10 Å and 2 Al at 2.28 to 2.41 Å, and one P atom has moved 1.1 Å away from it. At a charge of +1, it has 1 P at 2.18 Å, 1 Al at 2.23 Å and 1 As at 2.39 Å, and one Al atom has moved 0.9 Å away from it. At a charge of +3, it has 4 Al at 2.42 to 2.46 Å and 1 As at 2.78 Å, and one As atom has moved 2.8 Å away from it.", "These energies put the crystal 7 meV per atom above its competing phases of other formulas, which is within the functional's error, so it is taken as level with them, which narrows the chemical potentials' range or fixes them. From its element at 0 K, whatever else that would form, it costs 0.24 eV less.", "At a charge of 0 the defect can capture a hole from the valence-band top, which frees 0.97 eV. The atoms then move, by 10.3 amu^½ Å in mass-weighted distance, and give 0.80 eV to phonons, so the emission peaks at 0.17 eV. Of that relaxation, 0.07 eV is the correction for the cell's size, mostly for the ions' polarisation beyond it. The motion and its forces are only those within the cell. By the forces that set off that motion, the phonons' mean energy is 16 meV, and so the Huang–Rhys factor is 50. That makes the band 0.27 eV wide at half its height in the cold, and 0.49 eV at 300 K. The two states' parabolas cross 0.01 eV up, which is the classical barrier to capture without light. Any error in HSE06's gap passes into these energies. Stiff modes rule the phonons' mean energy, so the Huang–Rhys factor is a lower bound. By these energies so much of what the capture frees goes to phonons that it would hardly give light, so its peak and width are only for information. In our tests in GaN, this method's emission peaks were 0.15 to 0.9 eV too low.", "That near the valence-band top, and at so high a charge, (+3/+1) may not lie in the gap at all, given the error of the correction for the cell's size. The search stops at a charge of +3, though the defect has more electrons to lose. So a level may be missing, and the formation energy too high where the Fermi level is low. At charges of +3, +1, −1 and −3, 21 of the structures began with this P exchanged with a nearby As, or sharing its site. Low-lying results were relaxed at neighbouring charges too. The promising ones were relaxed with r²SCAN too, and were to count only where they lay over 0.05 eV below the best other structure. In VASP's runs with r²SCAN, those led to a lower structure than the rest of the search did, by 0.39 eV at +3 and 0.18 eV at +2. At +3 and +2 this P has taken the place of one As, and lies 0.05 to 0.09 Å from that site. So the defect is there really P on As's site, with an interstitial As 2.79 Å away. At +3 that As has 4 Al at 2.67 Å, 3 As at 2.73 to 2.80 Å and 3 P at 2.74 to 2.78 Å. No barrier between the forms was calculated, so a higher one may persist, with other levels. Not every stable charge has that form, and a level between two forms holds only in equilibrium, since the atoms have to change places. At +1 a structure with this P on As's site and one with it sharing Al's site are about equally low, so which of them the defect takes is uncertain. Once this P has the site of one As, and that atom lies about 4.3 Å away or more, the two are taken as separate defects, and aren't counted here. Those may together cost less.", "Where this defect's charge is +3 or +2, an atom has left its site, or a carrier lies some way off, so the defect has no clear centre. The size correction's point charge is then put at whichever of several places, among the defect's parts, makes the correction largest. One point charge describes so extended a defect only roughly, so those energies and their levels are less sure.", "With the Fermi level at the valence-band top, the formation energy is 8.36 eV at a charge of −2 and 11.00 eV at −3. By these runs those charges are never stable, and in a larger cell the defect may not keep them.", "The size correction reaches 2.2 eV, so the energy at a charge of +3 is less sure. The level (+3/+1) lies inside r²SCAN's own valence band, and would leave the gap if it moved with that edge to HSE06's. The charge 0 is stable by only 0.11 eV, which is within this method's error, so it may not be stable at all. Each charge's spin was chosen at a k-point that splits degenerate levels, and in PBEsol unless another came close there, so a higher one may be the true one. Only its likeliest places were calculated, so a lower one may have been missed. Only the nearest neighbours are listed, so longer bonds may be left out.", "Another form of this crystal is 3 meV per atom lower, so this one may be unstable to a distortion that this supercell can't hold."], "on_the_method": {"known_error": "This sort of defect wasn't checked systematically, but donors' levels deeper than 0.1 eV were 0.4 eV from measured ones on average, and anion vacancies' 0.6 eV; formation energies were 0.5 eV off for Schottky and Frenkel pairs, nearly all in halides, and a like calculation of neutral oxygen vacancies was 0.8 eV off."}}, "run_times": {"this_property": ["Our DFT code, r²SCAN single point (4 atoms, 96 k-points): 5 s on 4 vCPUs (AMD EPYC).", "Our DFT code, HSE06 single point (4 atoms, 108 k-points): 10 s on 16 vCPUs (AMD EPYC).", "Our DFT code, r²SCAN single point with band energies (4 atoms, 216 k-points, bands at 4 k-points): 6 s on 4 vCPUs (AMD EPYC).", "Our DFT code, r²SCAN DFPT Γ-point phonons, permittivity and Born charges with their ground state (4 atoms, 245 k-points, 700-point k-mesh for the density and further k-points of its own for the field's response): 57 s on 4 vCPUs (AMD EPYC).", "pydefect, finite-size charge corrections, 64 runs: 1 to 4 s each on 4 vCPUs, summing to 2.5 min.", "Its runs, timed or not, include those on the perfect crystal, and any on an element, but not those behind its hull of competing phases."]}}